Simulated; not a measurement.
{"formula": "Ca4BiSbI2", "space_group": "P2/m", "property": "relaxed structure and formation energy", "method": {"name": "r²SCAN+rVV10", "program": "our DFT code"}, "notes": ["A learned potential took the relaxation's first steps, and DFT finished it. No distortion of lower symmetry was looked for, except any that an order of spins or orbitals brings, so the crystal may be unstable against one.", "The values with spin–orbit coupling rest on a further run, with no atom moved. All the others leave it out. In our tests on six compounds, our DFT code and VASP differed by 0.01 eV per atom on average in the coupling's effect on the formation energy.", "The hull is built from a list of measured and predicted phases of these elements, in the same method. Most of those were relaxed by a learned potential and then loosely by DFT, which in a few left the potential's cell as it was.", "Without spin–orbit coupling, which lowers free atoms of Tl, Pb, Bi and Po, the cohesive energy is too high.", "A label such as Ca1 counts that element's sites, in the structure's order.", "Our list of phases has no other structure of this formula, so none was compared.", "Without spin–orbit coupling, the gap in r²SCAN+rVV10 of a compound of Pb, Bi or Po can be far wider than the real one, as it is in PbTe and Bi₂Te₃.", "With spin–orbit coupling a gap in r²SCAN+rVV10 is usually too narrow, so it needn't be nearer the real one than the gap without."], "values": {"formation_energy_eV_per_atom": -1.417, "energy_above_hull_meV_per_atom": 23, "cohesive_energy_eV_per_atom": 3.56, "band_gap_eV": 1.29, "gap_is_direct": true, "least_direct_gap_eV": 1.29, "density_g_per_cm3": 4.47, "volume_Å3_per_atom": 34.62, "magnetic_order": "none", "formation_energy_with_spin_orbit_eV_per_atom": -1.403, "band_gap_with_spin_orbit_eV": 0.93, "least_direct_gap_with_spin_orbit_eV": 0.93, "dimensions_of_bonding": 3, "is_polar": false, "nearest_neighbours_Å": {"Ca–Sb": 3.08, "Ca–Bi": 3.11, "Ca–I": 3.43}, "neighbours": {"Ca1": "2 Sb at 3.09 Å, 1 Bi at 3.11 Å and 3 I (1 at 3.43 and 2 at 3.45 Å)", "Ca2": "1 Sb at 3.08 Å, 2 Bi at 3.11 Å and 3 I (2 at 3.43 and 1 at 3.45 Å)", "Bi": "6 Ca at 3.11 Å [octahedron, angles 83 to 97°]", "Sb": "6 Ca (2 at 3.08 and 4 at 3.09 Å) [octahedron, angles 83 to 97°]", "I1": "6 Ca at 3.45 Å [ICa₆ octahedron, angles 84 to 96°]", "I2": "6 Ca at 3.43 Å [ICa₆ octahedron, angles 84 to 96°]"}, "lowest_mixture_of_other_formulas": [{"formula": "Ca3SbI3", "space_group": "I4_132", "share_of_atoms": 0.5, "formation_energy_eV_per_atom": -1.666, "structure_is_from": "the Materials Project"}, {"formula": "Ca8Bi5I", "space_group": "I-4", "share_of_atoms": 0.35, "formation_energy_eV_per_atom": -1.169, "structure_is_from": "Alexandria"}, {"formula": "Ca8Sb5I", "space_group": "I-4", "share_of_atoms": 0.15, "formation_energy_eV_per_atom": -1.315, "structure_is_from": "Alexandria"}], "energy_above_that_mixture_meV_per_atom": 23}, "structure": {"cell": {"a": 7.931, "b": 4.627, "c": 8.016, "beta": 109.69}, "sites": [["Ca", "2m", 0.209, 0, 0.7338], ["Ca", "2n", 0.2103, 0.5, 0.2394], ["Bi", "1a", 0, 0, 0], ["Sb", "1f", 0, 0.5, 0.5], ["I", "1e", 0.5, 0.5, 0], ["I", "1g", 0.5, 0, 0.5]], "relaxed_in": "r²SCAN+rVV10", "before_relaxation": {"source": "a calculated one from the Alexandria database", "space_group": "P2/m", "cell": {"a": 8.052, "b": 4.671, "c": 8.104, "beta": 109.54}, "sites": [["Ca", "2m", 0.2069, 0, 0.7325], ["Ca", "2n", 0.2085, 0.5, 0.2393], ["Bi", "1a", 0, 0, 0], ["Sb", "1f", 0, 0.5, 0.5], ["I", "1e", 0.5, 0.5, 0], ["I", "1g", 0.5, 0, 0.5]]}}, "notes_on_the_results": {"notes": ["Through its 3 I, each Ca shares edges with 3 Ca, and corners with 9 Ca (Ca–I–Ca 84 to 180°). That count leaves out Bi and Sb.", "The formation energy is relative to fcc Ca, rhombohedral Bi, rhombohedral Sb and solid I₂.", "No moments survive from a start with parallel spins.", "The band gap is direct, at Γ. The conduction bands are as low at the zone-boundary point k = (0.5, 0.5, −0.5), to within 0.01 eV. Here k is in the reciprocal axes of the conventional cell."], "on_the_method": {"known_error": "On compounds with a large volume per atom in our tests, it missed measured formation enthalpies by 0.06 eV per atom and volumes by 1.7% on average. Its competing phases and elements may have used any of our builds. Put on one zero, their energies agreed within 0.13 meV per atom in nine of ten, but about one magnetic run in fifty ended in another state."}}, "run_times": {"relaxation_and_ground_state": ["The learned potential PET-MAD, first guess at the structure, which DFT may not use (8 atoms): 11 s on 4 vCPUs (AMD EPYC).", "Our DFT code, r²SCAN+rVV10 single point, 3 runs (8 atoms): from 5 s (24 k-points) to 12 s (128 k-points) on 4 vCPUs (AMD EPYC), summing to 25 s.", "Our DFT code, r²SCAN+rVV10 relaxation (8 atoms, 32 k-points, 5 steps): 16 s on 4 vCPUs (Intel Xeon).", "Our DFT code, r²SCAN+rVV10 single point with band energies (8 atoms, 32 k-points, bands at 96 k-points): 9 s on 16 vCPUs (Intel Xeon).", "Our DFT code, r²SCAN+rVV10 single point with band energies, 2 runs (8 atoms, 32 k-points): 8 s (bands at 22 k-points) and 25 s (bands at 11 k-points) on 4 vCPUs.", "Our DFT code, r²SCAN+rVV10+SOC single point with band energies, 2 runs (8 atoms, 24 k-points): 14 s (bands at 12 k-points) and 15 s (with a search for the band edges over many further k-points) on 16 vCPUs (Intel Xeon).", "Together these used 16 vCPU-minutes."]}}